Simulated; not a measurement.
{"series": "Responses to fields and strains: Wurtzites with 4 La on cation sites, in a cell of 48 formula units, as a film at +3% strain", "what_changes": "the host", "about": "These values are gathered from the members' own records, and the series may have further members that aren't given here. A pair of members is compared in the methods that have both. The methods disagree on it if two put it in opposite orders, each by more than any stated margin, and it's otherwise too close to tell if one is within that margin. Signs are counted likewise. A percentage is null where the mean size is within the margin. Agreement between methods doesn't show that they're right.", "quantities": [{"quantity": "the wurtzite phase's static permittivity along c", "methods_and_checks": [{"for": ["AlN", "Al0.75Sc0.25N", "Al0.67Sc0.33N"], "about": "DFT, for one domain at 0 K, from structures that the learned potential PET-MAD proposed. Each functional has its own relaxations. Against measurements, the static permittivity of stress-free cells in r²SCAN+rVV10 had errors of −35 to +15% (9 values) in AlN and its alloys."}, {"for": ["GaN"], "about": "DFT, for one domain at 0 K, from structures that the learned potential PET-MAD proposed. Each functional has its own relaxations. Against measurements, the static permittivity of stress-free cells in r²SCAN+rVV10 had errors of +0 to +1% (2 values) in GaN."}], "members": [{"member": "AlN", "r²SCAN+rVV10": 12.12, "r²SCAN": 12.1, "PBEsol": 13.09, "LDA": 12.8}, {"member": "GaN", "r²SCAN+rVV10": 12.81, "r²SCAN": 12.89, "PBEsol": 13.74, "LDA": 13.19}, {"member": "Al0.75Sc0.25N", "r²SCAN+rVV10": 17.1, "r²SCAN": 17.09, "PBEsol": 18.91, "LDA": 18.78}, {"member": "Al0.67Sc0.33N", "r²SCAN+rVV10": 17.97, "r²SCAN": 18.04, "PBEsol": 19.4, "LDA": 18.92}], "agreement": {"margin": 0.05, "all methods": {"on_each_member's_sign": {"agree": 4, "disagree": 0}, "on_each_pair's_order": {"agree": 6, "disagree": 0}}, "r²SCAN against r²SCAN+rVV10": {"on_each_member's_sign": {"agree": 4, "disagree": 0}, "on_each_pair's_order": {"agree": 6, "disagree": 0}, "mean_difference": 0.03, "mean_absolute_difference_as_percent_of_the_mean_size": 0.3, "mean_absolute_difference_in_changes_between_members_as_percent_of_their_mean_size": 1.7}, "PBEsol against r²SCAN+rVV10": {"on_each_member's_sign": {"agree": 4, "disagree": 0}, "on_each_pair's_order": {"agree": 6, "disagree": 0}, "mean_difference": 1.28, "mean_absolute_difference_as_percent_of_the_mean_size": 8.6, "mean_absolute_difference_in_changes_between_members_as_percent_of_their_mean_size": 14.2}, "LDA against r²SCAN+rVV10": {"on_each_member's_sign": {"agree": 4, "disagree": 0}, "on_each_pair's_order": {"agree": 6, "disagree": 0}, "mean_difference": 0.923, "mean_absolute_difference_as_percent_of_the_mean_size": 6.2, "mean_absolute_difference_in_changes_between_members_as_percent_of_their_mean_size": 19.1}}}, {"quantity": "the wurtzite phase's e33, in C/m²", "methods_and_checks": [{"for": ["AlN", "Al0.75Sc0.25N", "Al0.67Sc0.33N"], "about": "DFT, for one domain at 0 K, from structures that the learned potential PET-MAD proposed. Each functional has its own relaxations. Against measurements, the constants e of stress-free cells in r²SCAN+rVV10 had errors of −13 to +24% (14 values) in AlN and its alloys."}, {"for": ["GaN"], "about": "DFT, for one domain at 0 K, from structures that the learned potential PET-MAD proposed. Each functional has its own relaxations. This quantity wasn't checked against measurements in GaN."}], "members": [{"member": "AlN", "r²SCAN+rVV10": 2.17, "r²SCAN": 2.11, "PBEsol": 2.34, "LDA": 2.41}, {"member": "GaN", "r²SCAN+rVV10": 1.29, "r²SCAN": 1.22, "PBEsol": 1.3, "LDA": 1.36}, {"member": "Al0.75Sc0.25N", "r²SCAN+rVV10": 3.12, "r²SCAN": 3.03, "PBEsol": 3.42, "LDA": 3.57}, {"member": "Al0.67Sc0.33N", "r²SCAN+rVV10": 3.27, "r²SCAN": 3.24, "PBEsol": 3.41, "LDA": 3.45}], "agreement": {"margin": 0.015, "all methods": {"on_each_member's_sign": {"agree": 4, "disagree": 0}, "on_each_pair's_order": {"agree": 5, "disagree": 1}}, "r²SCAN against r²SCAN+rVV10": {"on_each_member's_sign": {"agree": 4, "disagree": 0}, "on_each_pair's_order": {"agree": 6, "disagree": 0}, "mean_difference": -0.0625, "mean_absolute_difference_as_percent_of_the_mean_size": 2.5, "mean_absolute_difference_in_changes_between_members_as_percent_of_their_mean_size": 2.8}, "PBEsol against r²SCAN+rVV10": {"on_each_member's_sign": {"agree": 4, "disagree": 0}, "on_each_pair's_order": {"agree": 5, "disagree": 0, "too_close_to_tell": 1}, "mean_difference": 0.155, "mean_absolute_difference_as_percent_of_the_mean_size": 6.3, "mean_absolute_difference_in_changes_between_members_as_percent_of_their_mean_size": 13.1}, "LDA against r²SCAN+rVV10": {"on_each_member's_sign": {"agree": 4, "disagree": 0}, "on_each_pair's_order": {"agree": 5, "disagree": 1}, "mean_difference": 0.235, "mean_absolute_difference_as_percent_of_the_mean_size": 9.5, "mean_absolute_difference_in_changes_between_members_as_percent_of_their_mean_size": 17.4}}}, {"quantity": "the wurtzite phase's d33 with its plane clamped, in pm/V", "methods_and_checks": [{"for": ["AlN", "Al0.75Sc0.25N", "Al0.67Sc0.33N"], "about": "DFT, for one domain at 0 K, from structures that the learned potential PET-MAD proposed. Each functional has its own relaxations. Against measurements, the constants d of stress-free cells in r²SCAN+rVV10 had errors of −22 to +28% (9 values) in AlN and its alloys."}, {"for": ["GaN"], "about": "DFT, for one domain at 0 K, from structures that the learned potential PET-MAD proposed. Each functional has its own relaxations. This quantity wasn't checked against measurements in GaN."}], "members": [{"member": "AlN", "r²SCAN+rVV10": 8.13, "r²SCAN": 7.84, "PBEsol": 9.72, "LDA": 9.64}, {"member": "GaN", "r²SCAN+rVV10": 4.33, "r²SCAN": 4.16, "PBEsol": 4.68, "LDA": 4.54}, {"member": "Al0.75Sc0.25N", "r²SCAN+rVV10": 17.59, "r²SCAN": 16.92, "PBEsol": 22.27, "LDA": 22.42}, {"member": "Al0.67Sc0.33N", "r²SCAN+rVV10": 20.18, "r²SCAN": 20.19, "PBEsol": 23.17, "LDA": 22.03}], "agreement": {"margin": 0.05, "all methods": {"on_each_member's_sign": {"agree": 4, "disagree": 0}, "on_each_pair's_order": {"agree": 5, "disagree": 1}}, "r²SCAN against r²SCAN+rVV10": {"on_each_member's_sign": {"agree": 4, "disagree": 0}, "on_each_pair's_order": {"agree": 6, "disagree": 0}, "mean_difference": -0.28, "mean_absolute_difference_as_percent_of_the_mean_size": 2.3, "mean_absolute_difference_in_changes_between_members_as_percent_of_their_mean_size": 3.8}, "PBEsol against r²SCAN+rVV10": {"on_each_member's_sign": {"agree": 4, "disagree": 0}, "on_each_pair's_order": {"agree": 6, "disagree": 0}, "mean_difference": 2.4, "mean_absolute_difference_as_percent_of_the_mean_size": 19.1, "mean_absolute_difference_in_changes_between_members_as_percent_of_their_mean_size": 25.2}, "LDA against r²SCAN+rVV10": {"on_each_member's_sign": {"agree": 4, "disagree": 0}, "on_each_pair's_order": {"agree": 5, "disagree": 1}, "mean_difference": 2.1, "mean_absolute_difference_as_percent_of_the_mean_size": 16.7, "mean_absolute_difference_in_changes_between_members_as_percent_of_their_mean_size": 24.9}}}, {"quantity": "the wurtzite phase's thickness coupling kt², in %", "methods_and_checks": [{"for": ["AlN", "Al0.75Sc0.25N", "Al0.67Sc0.33N"], "about": "DFT, for one domain at 0 K, from structures that the learned potential PET-MAD proposed. Each functional has its own relaxations. Against measurements, the coupling of stress-free cells in r²SCAN+rVV10 had errors of −4 to +94% (7 values) in AlN and its alloys."}, {"for": ["GaN"], "about": "DFT, for one domain at 0 K, from structures that the learned potential PET-MAD proposed. Each functional has its own relaxations. This quantity wasn't checked against measurements in GaN."}], "members": [{"member": "AlN", "r²SCAN+rVV10": 14.1, "r²SCAN": 13.4, "PBEsol": 16.4, "LDA": 17.0}, {"member": "GaN", "r²SCAN+rVV10": 4.7, "r²SCAN": 4.3, "PBEsol": 4.8, "LDA": 5.0}, {"member": "Al0.75Sc0.25N", "r²SCAN+rVV10": 26.6, "r²SCAN": 25.3, "PBEsol": 31.3, "LDA": 32.5}, {"member": "Al0.67Sc0.33N", "r²SCAN+rVV10": 29.3, "r²SCAN": 29.1, "PBEsol": 31.5, "LDA": 31.2}], "agreement": {"margin": 0.15, "all methods": {"on_each_member's_sign": {"agree": 4, "disagree": 0}, "on_each_pair's_order": {"agree": 5, "disagree": 1}}, "r²SCAN against r²SCAN+rVV10": {"on_each_member's_sign": {"agree": 4, "disagree": 0}, "on_each_pair's_order": {"agree": 6, "disagree": 0}, "mean_difference": -0.65, "mean_absolute_difference_as_percent_of_the_mean_size": 3.5, "mean_absolute_difference_in_changes_between_members_as_percent_of_their_mean_size": 4.2}, "PBEsol against r²SCAN+rVV10": {"on_each_member's_sign": {"agree": 4, "disagree": 0}, "on_each_pair's_order": {"agree": 6, "disagree": 0}, "mean_difference": 2.32, "mean_absolute_difference_as_percent_of_the_mean_size": 12.4, "mean_absolute_difference_in_changes_between_members_as_percent_of_their_mean_size": 16.1}, "LDA against r²SCAN+rVV10": {"on_each_member's_sign": {"agree": 4, "disagree": 0}, "on_each_pair's_order": {"agree": 5, "disagree": 1}, "mean_difference": 2.75, "mean_absolute_difference_as_percent_of_the_mean_size": 14.7, "mean_absolute_difference_in_changes_between_members_as_percent_of_their_mean_size": 20.6}}}, {"quantity": "the wurtzite phase's C33, in GPa", "methods_and_checks": [{"for": ["AlN", "Al0.75Sc0.25N", "Al0.67Sc0.33N"], "about": "DFT, for one domain at 0 K, from structures that the learned potential PET-MAD proposed. Each functional has its own relaxations. Against measurements, the stiffness of stress-free cells in r²SCAN+rVV10 had errors of −16 to +14% (19 values) in AlN and its alloys."}, {"for": ["GaN"], "about": "DFT, for one domain at 0 K, from structures that the learned potential PET-MAD proposed. Each functional has its own relaxations. Against measurements, the stiffness of stress-free cells in r²SCAN+rVV10 had errors of −2 to +5% (5 values) in GaN."}], "members": [{"member": "AlN", "r²SCAN+rVV10": 267.0, "r²SCAN": 269.0, "PBEsol": 240.0, "LDA": 250.0}, {"member": "GaN", "r²SCAN+rVV10": 297.0, "r²SCAN": 294.0, "PBEsol": 279.0, "LDA": 299.0}, {"member": "Al0.75Sc0.25N", "r²SCAN+rVV10": 178.0, "r²SCAN": 179.0, "PBEsol": 154.0, "LDA": 159.0}, {"member": "Al0.67Sc0.33N", "r²SCAN+rVV10": 162.0, "r²SCAN": 161.0, "PBEsol": 147.0, "LDA": 156.0}], "agreement": {"margin": 1.5, "all methods": {"on_each_member's_sign": {"agree": 4, "disagree": 0}, "on_each_pair's_order": {"agree": 6, "disagree": 0}}, "r²SCAN against r²SCAN+rVV10": {"on_each_member's_sign": {"agree": 4, "disagree": 0}, "on_each_pair's_order": {"agree": 6, "disagree": 0}, "mean_difference": -0.25, "mean_absolute_difference_as_percent_of_the_mean_size": 0.8, "mean_absolute_difference_in_changes_between_members_as_percent_of_their_mean_size": 3.4}, "PBEsol against r²SCAN+rVV10": {"on_each_member's_sign": {"agree": 4, "disagree": 0}, "on_each_pair's_order": {"agree": 6, "disagree": 0}, "mean_difference": -21.0, "mean_absolute_difference_as_percent_of_the_mean_size": 9.3, "mean_absolute_difference_in_changes_between_members_as_percent_of_their_mean_size": 8.5}, "LDA against r²SCAN+rVV10": {"on_each_member's_sign": {"agree": 4, "disagree": 0}, "on_each_pair's_order": {"agree": 6, "disagree": 0}, "mean_difference": -10.0, "mean_absolute_difference_as_percent_of_the_mean_size": 4.9, "mean_absolute_difference_in_changes_between_members_as_percent_of_their_mean_size": 15.0}}}]}